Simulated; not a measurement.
{"formula": "Li5Fe3O2F10", "space_group": "P1", "property": "magnetic ground state among collinear orders", "method": {"name": "r²SCAN+U (U = 2.5 eV on Fe)", "program": "dft", "known_error": "On oxides and halides with a U in our tests, it told rightly whether a magnet has a net moment or is an antiferromagnet in 158 of 184, missed measured ordered moments by 0.3 μB on average, and gave an order to 10 of 11 that really have none. Its competing phases and elements may have used any of our builds. Put on one zero, their energies agreed within 0.13 meV per atom in nine of ten, but about one magnetic run in fifty ended in another state."}, "notes": ["The moments are spins alone, and a site's is that within a sphere whose radius is about 0.4 of its atom's shortest bond.", "A label such as Fe1 counts that element's sites, in the structure's order.", "In our tests on five chlorides and bromides, the gap in r²SCAN with a U was up to 1.5 eV too narrow. We have tested no fluoride, whose gap may be several eV too narrow."], "caution": "Some of these results are doubtful; see the notes after them.", "structure": {"cell": {"a": 5.057, "b": 5.432, "c": 8.821, "alpha": 106.44, "beta": 90.1, "gamma": 117.12}, "sites": [["Li", "1a", 0, 0, 0], ["Li", "1a", 0.0907, 0.1541, 0.3619], ["Li", "1a", 0.5815, 0.0594, 0.511], ["Li", "1a", 0.6763, 0.2046, 0.8505], ["Li", "1a", 0.7867, 0.5325, 0.2678], ["Fe", "1a", 0.3198, 0.5753, 0.7625], ["Fe", "1a", 0.3419, 0.6373, 0.1257], ["Fe", "1a", 0.8593, 0.6629, 0.6184], ["O", "1a", 0.7338, 0.8432, 0.7956], ["O", "1a", 0.9106, 0.4067, 0.7107], ["F", "1a", 0.2732, 0.8591, 0.3115], ["F", "1a", 0.2961, 0.8429, 0.9846], ["F", "1a", 0.3049, 0.8944, 0.6592], ["F", "1a", 0.3523, 0.3554, 0.2137], ["F", "1a", 0.3651, 0.3737, 0.9125], ["F", "1a", 0.3948, 0.3599, 0.5559], ["F", "1a", 0.773, 0.8429, 0.1573], ["F", "1a", 0.803, 0.8454, 0.4643], ["F", "1a", 0.8591, 0.3662, 0.4088], ["F", "1a", 0.9113, 0.3686, 0.0664]], "relaxed_in": "r²SCAN+U (U = 2.5 eV on Fe)", "starting_structure": "a calculated one from the Alexandria database"}, "values": {"magnetic_order": "ferrimagnetic", "kind_of_order_is_decided_in_this_method": false, "net_moment_μB_per_formula_unit": 5.0, "magnetisation_T": 0.29, "site_moments_μB": {"Fe1": -3.82, "Fe2": 4.02, "Fe3": 3.89, "O1": 0.03, "O2": -0.05, "F1": 0.12, "F2": 0.04, "F4": 0.1, "F7": 0.1, "F8": 0.06, "F9": 0.05, "F10": 0.09}, "list_of_orders": [{"order": "spins opposed in all of the Fe1–Fe3 pairs at 2.91 Å, none of the Fe1–Fe2 pairs at 3.12 Å, all of the Fe1–Fe3 pairs at 4.20 Å and none of the Fe2–Fe3 pairs at 4.99 Å", "energy_meV_per_magnetic_atom": -41}, {"order": "the ground state's order (spins opposed in all of the Fe1–Fe3 pairs at 2.91 Å, all of the Fe1–Fe2 pairs at 3.12 Å, all of the Fe1–Fe3 pairs at 4.20 Å and none of the Fe2–Fe3 pairs at 4.99 Å)", "energy_meV_per_magnetic_atom": -41}, {"order": "spins opposed in all of the Fe1–Fe3 pairs at 2.91 Å, none of the Fe1–Fe2 pairs at 3.12 Å, all of the Fe1–Fe3 pairs at 4.20 Å and all of the Fe2–Fe3 pairs at 4.99 Å", "energy_meV_per_magnetic_atom": -41}, {"order": "parallel spins", "energy_meV_per_magnetic_atom": 0}]}, "ground_state": {"method": "r²SCAN+U", "program": "dft", "energy_above_hull_meV_per_atom": 76}, "notes_on_the_results": {"notes": ["By their coarse meshes of k-points, the list's energies can be several meV off.", "The magnetic order is undecided, since the lowest states are too close to rank with confidence. One of them has opposed spins and no net moment, and the values are for another. Spins are opposed in all of the Fe1–Fe3 pairs at 2.91 Å and in all at 2.93 Å.", "No state is clearly lower than this one, of those found from 33 collinear starts. The list's distances and energies, per Fe, are from rougher runs with fewer k-points, on the structure relaxed from parallel spins. With the two compared states relaxed and with the full k-points, this state lies 46 meV per Fe below parallel spins. The list leaves out further states, from −40 up."]}}